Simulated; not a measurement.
{"step": "RuF5* → RuF4* + F*", "covered_by": "CH3*, 6 in the cell, or 5.9 a nm²", "face": "Ru(0001)", "about": "Part of a network of reactions for the thermal atomic layer deposition of Ru on itself. The slab was cut from the crystal at rev-vdW-DF2's lattice (a = 2.711, c = 4.276 Å), and is 6.4 Å thick, with its lowest 50% of atoms held. In rev-vdW-DF2's tests of this slab with Cl, CO and an adatom, a finer k-mesh than the energies' moved an energy of adsorption by up to 0.01 eV (0.5%), a wider cell (where the site was the same) by 0.01 eV (0.6%), and more held layers by 0.07 eV (3.3%), where the percentages are of those energies' mean size.", "method": "Plane-wave PAW DFT in our DFT code. rev-vdW-DF2 made the structures and vibrations, from starts that learned potentials proposed, and r²SCAN+rVV10, optB88-vdW and RPBE are single points on those structures. optB88-vdW is close kin to rev-vdW-DF2, so their agreement shows little. RPBE has no dispersion, so it binds large fragments too weakly, to the slab and to each other. A star marks what is adsorbed. Energies are electronic, with no zero-point energy unless they say so. PET-MAD ran with D3 dispersion. The slab is Ru64, with its lowest 32 atoms held, in a cell of 1.02 nm² by 22.5 Å, with a dipole correction. Its k-mesh is 2×2 shifted for structures and 3×3 shifted for energies, which are extrapolated from a Gaussian smearing of 0.2 eV. Each energy had a search for lower electronic states. rev-vdW-DF2's also tested for a magnet, and the other methods have spin only where it found one. In a bond or a structure the slab's atoms are marked (s) and the layer's (l), and z is from the slab's highest atom under the layer alone. Atoms count as bonded within 1.22 times the sum of their covalent radii plus 0.1 Å, and hollows of different stacking aren't told apart. Wavenumbers are with the slab held still, so by the reduced mass the stretch of a bond to one of its atoms is too low, by up to about half where that atom is much the lighter. The layer is held still too, so the stretch of a heavy atom's bond to one of its light atoms can be several times too low. The layer's copies are spectators, and whatever the equation names is added to them. Every structure has that same count, which stay whole on the slab but are arranged anew, and its energy is taken against the layer alone, as its own search arranged it, which needn't be the lowest way. What is added can squeeze the spectators into the rest of a small cell, which can cost more than on a wide face at this coverage. Only a metal atom that is added, bare or in a complex, may bond to spectators, and not if one of its ligands is their like. Any other bond to one counts as another species, and so as another step. Whether such a layer would form, or last at a process's temperature, isn't tested here. Each reactant and product is at its lowest found, in a cell of its own with the whole layer. But RuF5* was sought by landing the free molecule, so a lower form may lie behind a barrier. A path may pass through such a form, and the values still count from the given one.", "the_layer_alone_in_rev-vdW-DF2": {"copies_by_their_bonds": {"C to 3 Ru": 4, "C to 2 Ru": 2}}, "search": "The learned potential PET-MAD began 18 scans and 40 guesses with the bonds half made, tried tops in 64 further arrangements of the spectators, and refined the lowest. DFT tried 3 of its lowest paths, and a lower one may exist. Moves between sites, of the spectators too, are taken to be faster than the step.", "known_errors": ["Against 15 barriers of small molecules on Ru, Rh, Ir and NiAl, derived from measurements (three are those of functionals that match molecular beams, one of them RPBE), the mean absolute error was 0.41 eV (46% of the mean size) in rev-vdW-DF2, 0.50 (55%) in r²SCAN+rVV10, 0.35 (39%) in optB88-vdW and 0.16 (18%) in RPBE. On average rev-vdW-DF2 put the 7 from the gas 0.56 eV (77%) too low, the 5 splittings on the surface 0.29 eV (31%) too low and the 3 recombinations 0.28 eV (22%) too high. In rev-vdW-DF2, 29 differences between them of over 0.2 eV (0.87 on average) were 58% off, and 86% had the right sign. So rev-vdW-DF2 missed our pass mark (0.2 eV and 25%, with differences under 50% off and 85% right in sign). RPBE met it. Trends between faces are barely tested. No measured case had a halogen, a precursor or a large ligand, or was on Mo or a silicide.", "In all 26 whole reactions that were checked against tabulated enthalpies (of metal halides, carbonyls and RuO₄), all four methods put the way from the gaseous precursor to the film too far uphill, by a mean 1.6 to 1.9 eV a molecule (47% to 57% of the mean size). Their spread doesn't show this error, and how it's shared among the steps is unknown.", "That check is of clean faces. Among spectators only two values were checked, water's binding among O on Ru and CO's barrier to burning among O on Rh (with 0.44 of a layer, against the measured 0.5), and the mean absolute error was 0.18 eV (20% of the mean size) in rev-vdW-DF2, 0.33 (37%) in r²SCAN+rVV10, 0.18 (21%) in optB88-vdW and 0.27 (30%) in RPBE. These are too few for a pass.", "A lower arrangement may exist. A fragment that is no step's reactant has seldom had such a start.", "Of 161 random states and tops on covered faces, a search twice as long from another seed found one lower by over 0.1 eV for 29 (18%), by 1.12 eV at most, and only a higher one for 25. It found one for 1 of the 2 that had none.", "In 14 random cases with no spin in the narrower cells, VASP's r²SCAN+rVV10 gave the saddles' heights over their two ends within 0.008 eV of this program's on average (1.0% of their mean size), and 0.04 eV at worst."], "outcome": "The top is a saddle that was converged on DFT's forces, with a negative curvature along its mode. DFT relaxations from its two sides gave the structures before and after it. Those could stop at 0.05 eV/Å, so either may be a shelf and no true minimum.", "top_above_the_reactants_eV": {"covered": {"rev-vdW-DF2": 0.71, "r²SCAN+rVV10": 0.85, "optB88-vdW": 0.64, "RPBE": 0.62, "range": "0.23 eV, 33% of their mean size (0.21 eV without RPBE)"}, "clean": {"rev-vdW-DF2": 0.29, "r²SCAN+rVV10": 0.39, "optB88-vdW": 0.28, "RPBE": 0.26}}, "top_above_the_free_molecule_eV": {"covered": {"rev-vdW-DF2": -3.62, "r²SCAN+rVV10": -3.84, "optB88-vdW": -4.01, "RPBE": -1.68, "range": "2.33 eV, 71% of their mean size (0.39 eV without RPBE)", "signs": "agree"}, "clean": {"rev-vdW-DF2": -4.14, "r²SCAN+rVV10": -4.52, "optB88-vdW": -4.23, "RPBE": -2.56}}, "rise_of_the_top_from_the_clean_face_eV": {"rev-vdW-DF2": 0.52, "r²SCAN+rVV10": 0.67, "optB88-vdW": 0.22, "RPBE": 0.88, "range": "0.66 eV, 115% of their mean size (0.45 eV without RPBE)", "signs": "agree"}, "entrance": "PET-MAD pressed the molecule through the layer onto the slab and lifted it off in several ways, and DFT relaxed only the highest point of the lowest one or two, with the height of its centre held and springs that keep its bonds from stretching far, which can raise it. A point whose layer then moved by over 0.8 Å is passed over, so the easiest way in may be lower. It lay 4.1 Å from the slab, and at -1.21 eV against the free molecule in rev-vdW-DF2. So no clear barrier over the gas was seen, but the potential may hide one further in. In rev-vdW-DF2 it takes 0.6 eV/Å to hold it there, so it's on a steep slope, and the top lies elsewhere.", "rates": {"about": "By transition-state theory, at kT/h over the highest in free energy of the top and the two sides, with no tunnelling, diffusion or count of equivalent paths. Where two fragments meet, a constant is per site, and is to be multiplied by both coverages. The adsorbate's atoms vibrate harmonically on a rigid slab, with imaginary modes and those under 50 cm⁻¹ raised to that, which understates the entropy of what is loosely bound. They leave out the layer's own vibrations and the entropy of its arrangements. The products apart have no energy here, so no rise to them is counted.", "°C": [200, 300, 400], "forward": {"rev-vdW-DF2_zero_point_change_to_the_top_eV": -0.03, "rev-vdW-DF2_prefactor_over_the_top_at_300_°C_per_s": "9.2e+12", "log10_rate_constant_per_s": {"rev-vdW-DF2": [5.7, 7.0, 7.9], "r²SCAN+rVV10": [4.2, 5.8, 6.9], "optB88-vdW": [6.4, 7.6, 8.4], "RPBE": [6.6, 7.7, 8.5], "range": [2.4, 1.9, 1.6], "range_without_RPBE": [2.2, 1.8, 1.5]}}, "from_the_gas": {"about": "Of an ideal gas that is trapped at every collision, and then either leaves or takes this step, on 15 sites a nm². It assumes a free way to where the path begins, which may be a ready hole in the layer, so the real chance may be orders of magnitude lower.", "collisions_per_site_and_s_at_10_Pa": [5800.0, 5200.0, 4800.0], "log10_chance_per_collision_if_the_way_in_is_free": {"rev-vdW-DF2": [0.0, 0.0, 0.0], "r²SCAN+rVV10": [0.0, 0.0, 0.0], "optB88-vdW": [0.0, 0.0, 0.0], "RPBE": [0.0, 0.0, 0.0], "range": [0.0, 0.0, 0.0], "range_without_RPBE": [0.0, 0.0, 0.0]}}}, "in_rev-vdW-DF2": {"apart": {"RuF5*": "Ru to 3 Ru; F to 1 Ru (×4)"}, "along_the_path": {"before": {"eV_against_the_top_on_the_structures_mesh": -0.52, "parting_Ru1–F3_Å": 1.98, "bonded": "Ru to 3 Ru; F to 1 Ru (×4)"}, "top": {"eV_against_the_top_on_the_structures_mesh": 0.0, "parting_Ru1–F3_Å": 2.61, "bonded": "Ru to 3 Ru; F to 1 Ru (×4)"}, "after": {"eV_against_the_top_on_the_structures_mesh": -0.13, "parting_Ru1–F3_Å": 3.11, "bonded": "Ru to 3 Ru; F to 1 Ru (×4)"}}, "at_the_top": {"bonds_to_the_slab_Å": {"Ru1–Ru(s)": [2.38, 2.6, 2.79], "F2–Ru(s)": [2.11], "F3–Ru(s)": [2.02], "F5–Ru(s)": [2.14], "F6–Ru(s)": [2.12]}, "own_bonds_Å": {"Ru1–F2": 2.0, "Ru1–F4": 1.9, "Ru1–F5": 2.04, "Ru1–F6": 2.11}, "bader_charge_e": -1.74, "bader_charges_e": {"Ru1": 1.27, "F2": -0.59, "F3": -0.64, "F4": -0.55, "F5": -0.6, "F6": -0.63}, "work_function_eV": {"the_layer_alone": 3.84, "with_it": 5.69}, "wavenumbers_cm-1": "134i 74 92 139 148 158 165 213 230 271 280 306 334 359 384 398 477 582", "to_the_nearest_spectators_Å": ["F3–H(l) 2.14", "F3–H(l) 2.17", "F5–H(l) 2.28"], "structure_Å": "Ru1 0.00 0.00 1.95; F2 1.49 -1.32 2.11; F3 2.37 1.08 1.92; F4 0.11 0.48 3.79; F5 -1.26 -1.60 2.11; F6 -1.88 0.96 2.00; Ru(s) -1.21 -1.23 0.00; Ru(s) 0.20 1.27 -0.05; Ru(s) 1.59 -1.21 0.01; Ru(s) 2.90 1.16 -0.03; Ru(s) -2.48 1.18 -0.02; H(l) 3.51 -0.64 2.49; H(l) 3.59 2.80 2.42; H(l) -2.90 -3.17 2.12"}}, "run_times": ["a search for a fragment's layers with the learned potential PET-MAD (120 atoms): 2,572 s on 16 vCPUs (AMD EPYC).", "anneals by molecular dynamics, and relaxations with a learned potential, and not DFT (88 atoms): 100 s on one shared H100.", "relaxations with a learned potential, and not DFT (88 atoms): 2 s on one shared H100.", "rev-vdW-DF2 relaxation of a slab in our DFT code, 4 runs (88 atoms): 51 to 123 s each on 16 vCPUs (AMD EPYC).", "rev-vdW-DF2 single point on a slab in our DFT code, with a search for lower electronic states, 3 runs (88 to 94 atoms): 33 to 706 s each on 16 vCPUs (AMD EPYC, Intel Xeon).", "a search for a fragment's poses with the learned potential PET-MAD (70 atoms): 633 s on 16 vCPUs (AMD EPYC).", "a search for a step's saddles with the learned potential PET-MAD, 2 runs (70 to 94 atoms): 554 to 676 s each on 16 vCPUs (AMD EPYC, Intel Xeon).", "a search for a fragment's poses among spectators with the learned potential PET-MAD (94 atoms): 935 s on 16 vCPUs (AMD EPYC).", "rev-vdW-DF2 search for a saddle and its ends in our DFT code, with the learned potential PET-MAD choosing the steps (94 atoms): 1,193 s on 16 vCPUs (Intel Xeon).", "r²SCAN+rVV10 single point on a slab in our DFT code, with a search for lower electronic states, 2 runs (88 to 94 atoms): 124 to 371 s each on 16 vCPUs (AMD EPYC, Intel Xeon).", "optB88-vdW single point on a slab in our DFT code, with a search for lower electronic states, 2 runs (88 to 94 atoms): 43 to 46 s each on 16 vCPUs (AMD EPYC).", "RPBE single point on a slab in our DFT code, with a search for lower electronic states, 2 runs (88 to 94 atoms): 45 to 52 s each on 16 vCPUs (AMD EPYC).", "rev-vdW-DF2 force constants of an adsorbate by finite differences in our DFT code (94 atoms): 370 s on 16 vCPUs (AMD EPYC)."]}